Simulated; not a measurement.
{"film": "Ni2Al3", "face": "Ni₂Al₃(10-11)", "precursor": "NiCl2", "co_reactants": ["AlCl3", "H2"], "about": "A calculated cycle of thermal atomic layer deposition (ALD), in growth on one face of the film itself, so it says nothing of nucleation on another material. Its values are calculated, and use a measurement only where they say so. The precursor and the process may never have been tried, and volatility wasn't calculated. * marks an adsorbed species, (g) a gas and (s) a solid. Formulas show which atoms are joined, and no multiple bonds.", "caveat": "In rev-vdW-DF2's tests of this slab with Cl, CO and an adatom, a finer k-mesh than the energies' moved an energy of adsorption by up to 0.01 eV (0.9%), a wider cell (where the site was the same) by 0.01 eV (0.9%), and more held layers by 0.04 eV (2.9%), where the percentages are of those energies' mean size.", "series": ["Thermal ALD on Ni₂Al₃(10-11) with AlCl3 and then H2, in which the metal's precursor changes", "Thermal ALD on Ni₂Al₃(10-11) from NiCl2, in which the co-reactant changes", "Thermal ALD from NiCl2 and AlCl3 and then H2, in which the film or its face changes"], "conditions": "NiCl2 at 10 Pa for 2 s, then AlCl3 at 100 Pa for 10 s, then H2 at 100 Pa for 10 s, each followed by 5 s in vacuum. Single NiCl2 units are in equilibrium with larger molecules, which are taken to land as such units with no barrier. Single AlCl3 units are in equilibrium with larger molecules, which are taken to land as such units with no barrier.", "method": {"slab": "The slab was cut from the crystal at rev-vdW-DF2's lattice (a = 4.023, c = 4.895 Å), and is 8.5 Å thick, with its lowest 56% of atoms held and Al outermost. In rev-vdW-DF2 it had the lowest surface energy of 27 endings of 9 low-index faces that aren't polar, each in its smallest cell, at chemical potentials midway between those of the film's equilibria with its two neighbouring solids.", "dft": "Plane-wave PAW DFT in our DFT code. Each adsorbed fragment and each step was calculated alone on a slab about 11 to 14 Å wide. Learned potentials proposed poses and paths, and rev-vdW-DF2 gave the structures and the adsorbates' harmonic vibrations. r²SCAN+rVV10, optB88-vdW and RPBE are single points on those. optB88-vdW is close kin to rev-vdW-DF2, so their agreement shows little. RPBE has no dispersion, and can leave a molecule unbound on those structures, which acts as a false barrier to its landing, so its kinetics means little for bulky precursors.", "network": "The steps were listed by rule: the loss of each ligand, the scissions of small fragments, chosen transfers of H and of ligands, and the ways to volatile products. A step outside that list may be faster. A metal complex or silane that any of our cycles doses is taken only in the pose in which it lands, even where a step makes it on the face. Some have a form that is lower by 0.2 to about 2 eV, so such a step can be far too slow. The co-reactant by itself runs on all this cycle's steps, which depend on the precursor's ligands, so its own deposit, and whether growth counts as self-limited, can differ greatly between cycles on one face.", "rates": "Harmonic transition-state theory, on the adsorbates' own modes less a saddle's lowest, with those under 50 cm⁻¹ raised to that, and ideal gases with their full entropy. There's no tunnelling, and equivalent paths count once. Diffusion and a molecule's landing in its adsorbed state are assumed to have no barrier. An atom joins or leaves a solid, with no barrier, as a bare adatom. On a flat face a lone one usually lies well above the solid, so the last ligand may leave more easily at a real step or island. A metal atom can also do so with one of the face's O, as at a kink, and in a further run with one halogen. Either can give etching, which may or may not be real. Where DFT's layers of a compound film's own elements, or of Al or Zn, gather into islands, atoms also pass straight between those and the solids, which can speed etching as well as growth, though a step's values are a lone adatom's. Other atoms first have to leave theirs.", "simulation": "Our own mean-field rate equations, with 15 sites a nm² and nothing fitted to measurements, ran from the clean face for up to 100 cycles. Residues can go on building up for thousands, so even a growth that isn't marked as still changing may later fall, or stop. By-products never return, one with a metal, Si or B but no C or H leaves no faster than its vapour pressure in that functional allows (where it isn't also a reactant, and the calculated solids and 100 Pa of O2 can make it up; RPBE's is often many powers of ten above the others', and can give false etching), and the face keeps its structure. In a cycle, residues stay on top and block the face, and a solid that their chemical potentials favour is only noted. The precursor was also run by itself, on the steps that all its cycles on this face share, and once more with its metal's carbides, nitrides, oxides and phosphides free to grow and one atomic layer of the film within reach. Any carbon of its own can also become graphite, with no barrier, in a third such run, and in no other. In those three its own O, and its N except on a nitride, are crowded as its other fragments are. No other solid has a surface of its own, so the model can miss the growth of an oxide that ends a real window. The cycles ended sooner only where they repeated exactly, or were very slow to integrate. Any others are marked as still changing if their deposit varied by over 5% plus 0.005 atoms a nm² in the last 30, unless they swing. A swing's mean can depend on the time steps. The metal and each calculated compound of the film's two elements can grow, with no barrier to nucleation or to mixing, though a bare metal atom reaches a compound only through its pure solid, and one atomic layer of the earlier film can react in each cycle, or in the whole of a reactant's run by itself. Many windows rest on that depth. Bare foreign adatoms that are under 1e-20 a site name no solid, unless the face also holds islands of them, or bare carbon chains.", "crowding": "A fragment's binding weakens as in DFT's layers of it, or of one with the same two or more atoms other than H, and steeply beyond the densest, which a small cell can make too sharp for a large ligand. Any other, and NH3, is raised by the layer's spreading pressure times its van der Waals footprint, and if it's volatile by at most its binding. Any attraction in DFT's layers is left out, unless single atoms gather into islands. A gas with a calculated vapour pressure counts as volatile above 1e-4 Pa, a sharp switch that can itself start or stop the growth. Only this cycle's own layers lend their curves, so another cycle on this face may crowd the same fragment differently. A molecule that may lie on top of the layer takes almost no room, so one that evaporates slowly can pile up past a layer. A metal complex's saddle is raised as its reactants are, and any other by the mean of its two sides. There are no hydrogen bonds between unlike species, so NH3 and H2O are hindered too much. In 5678 of our rev-vdW-DF2 calculations of a fragment or a saddle in a layer of another, made after this rule was chosen, the mean rise was 0.52 eV, and 0.80 eV by this rule, whose mean error was 0.50 eV (77% of the rises' mean size). 40% of those layers were of O, CO, Cl or F, and 75% on pure metals. A full layer can jam, since a step's products need their whole size in it, which can give a false lack of growth. Growth can be very sensitive to those sizes: making one residue 7% smaller cut one cycle's a hundredfold, and giving fragments that differ only in H their own sizes, in place of one, moved some onsets by over 200 K, in several functionals alike. The model also assumes that H crowds only H, that bare metal atoms crowd only each other, that a co-reactant's own O, N, halogen, Si, B, Al or Zn species crowd only each other (but for O beside a halide or oxide precursor), and that all the rest crowd each other. In DFT's layers those groups do crowd each other. The assumption stands in for a real layer's defects and for reactions on top of it, so the groups' amounts can add up to more than a real face holds. One further run has a single group."}, "checks_against_measurements": ["This model missed our pass mark against published processes (70% of each outcome right, and temperatures within 50 K, better than guessing their median and 75% in order). So did an earlier version, whose cases guided its changes. It ran at its own doses, on flat faces, and is fitted to no case, but wasn't built blind to any. Growth counted, self-limited or not, at any temperature that the paper tried, unless one foreign solid stayed favoured. The figures are rev-vdW-DF2's. Its new cases are too few for a pass. Of 6 processes that grew the metal, it grew it in 3, but all of those are just old cases with one more dose. In 6 that grew an oxide or a nitride, it grew no metal, but nothing else either. For 7 precursors, its temperatures of decomposition were a mean 219 K from the published ones (42% of the absolute temperature; +162 K with its sign), or 120 K (23%; +40 K) if their carbon can become graphite, against 85 K for guessing their median. Many of the published ones are only upper bounds, and one is disputed. On the old cases, which are no test of the changes, it grew the metal in 19 of the 24 that did (RPBE in 4, and rev-vdW-DF2 in 2 if every adsorbate crowds every other), and wrongly in 3 of the 11 that didn't. It was off by 78 K (16%; +58 K) in 18 lowest reported temperatures of growth, against 47 K for guessing, and by 267 K (50%; +255 K) in 8 of decomposition, or 126 K (24%; +37 K) with graphite, against 86 K. Temperatures outside 50 to 650 °C count as those ends, and without graphite 9 of the 15 precursors didn't decompose below 650 °C. Most of the processes that grew the metal burn the ligands of Ru, Rh or Ir, and none confirms the model's growth from a chloride, or of a silicide or an aluminide.", "The model also missed our pass mark on published processes for Co, Cu, Ni, Pt, W and four nitrides, with no silicide or aluminide among them. They were listed beforehand, but the model was then changed after runs on closely related cycles, and a few weren't calculated. In rev-vdW-DF2 it grew the metal in 13 of 15 that did (7 if every adsorbate crowds every other, and 4 in RPBE), though two of those were only a Cu precursor's own decomposition. The count stayed at 13 until more of nitrogen's steps were added, which made it 14, but that came after these results had been seen, so the gain is no test. It grew the metal in just 2 of 12 more that had been set aside as poorer tests. It grew a conducting nitride in 2 of 10 that did, and only from 450 °C. Of 28 that gave an oxide, another nitride or nothing, it wrongly grew the conductor in 11 (4 with that crowding), and nothing in 14. With O₂ or O₃ as the only co-reactant, all 12 processes of Co, Cu, Ni and W really gave oxides, but it gave the metal in 7. It was off by a mean 122 K (23% of the absolute temperature; +89 K with its sign) in 11 lowest reported temperatures of growth, most of all on the nitrides, against 79 K for guessing their median. In 11 temperatures of decomposition, many only bounds and none on Cu or Ni, it was off by 264 K (51%; +264 K), or 135 K (26%; +84 K) with graphite, against 66 K. Those figures count as 650 °C the 2 that didn't grow below that, and the 7 that didn't decompose (1 with graphite).", "Against the tabulated enthalpies of 26 whole reactions of 12 precursors (halides, carbonyls and RuO₄), for each molecule of precursor, the mean absolute error was 1.57 eV (47% of the mean size) in rev-vdW-DF2, 1.59 (47%) in r²SCAN+rVV10, 1.94 (57%) in optB88-vdW and 1.76 (52%) in RPBE. Every one was too far uphill in every method, so the methods' spread doesn't show this error. VASP repeated three of them in all but RPBE, and was a further 0.05 to 0.36 eV uphill (2% to 13% of the error). In rev-vdW-DF2, 93 differences between them of over 0.3 eV (5.1 on average) were 15% off, and 95% had the right sign. So rev-vdW-DF2 missed our pass mark (0.5 eV and 15%). For 3 that burn two precursors' ligands, the mean absolute error was 5.53 eV (8.9% of the mean size) in rev-vdW-DF2, 4.46 (7.1%) in r²SCAN+rVV10, 5.67 (9.1%) in optB88-vdW and 4.88 (7.8%) in RPBE. So rev-vdW-DF2 missed our pass mark (the same).", "Against 15 barriers of small molecules on Ru, Rh, Ir and NiAl, derived from measurements (three are those of functionals that match molecular beams, one of them RPBE), the mean absolute error was 0.41 eV (46% of the mean size) in rev-vdW-DF2, 0.50 (55%) in r²SCAN+rVV10, 0.35 (39%) in optB88-vdW and 0.16 (18%) in RPBE. On average rev-vdW-DF2 put the 7 from the gas 0.56 eV (77%) too low, the 5 splittings on the surface 0.29 eV (31%) too low and the 3 recombinations 0.28 eV (22%) too high. In rev-vdW-DF2, 29 differences between them of over 0.2 eV (0.87 on average) were 58% off, and 86% had the right sign. So rev-vdW-DF2 missed our pass mark (0.2 eV and 25%, with differences under 50% off and 85% right in sign). RPBE met it. Trends between faces are barely tested. No measured case had a halogen, a precursor or a large ligand, or was on Mo or a silicide.", "Against 9 binding energies of H, O and small molecules on Ru, Rh and Ir, derived from measurements, the mean absolute error was 0.33 eV (29% of the mean size) in rev-vdW-DF2, 0.49 (43%) in r²SCAN+rVV10, 0.33 (29%) in optB88-vdW and 0.29 (25%) in RPBE. In rev-vdW-DF2, all of them were too strong. RPBE's error is mostly that of NH₃ and two alkanes, which it binds too weakly or not at all. In rev-vdW-DF2, 7 differences between them of over 0.2 eV (0.61 on average) were 25% off, and 100% had the right sign. So rev-vdW-DF2 missed our pass mark (0.2 eV and 25%, with differences under 50% off and 85% right in sign). Trends between faces are barely tested. No measured case had a halogen, a precursor or a large ligand, or was on Mo or a compound."], "this_network": {"fragments": 19, "steps": {"with a saddle": 20, "with no saddle on their lowest proposed path": 1, "with an estimated top": 3, "dropped, since a fragment of theirs falls apart by itself": 1}, "layers": 5}, "how_steps_are_given": "Each functional's list is the reaction energy and the barrier (electronic, in eV), and log10 of the rate constant per second at 200, 300 and 400 °C. All are for the bare face, and count from reactants that lie apart, so crowding changes them. A rate is the constant times each reactant's coverage, and a landing's is for one site at its dose's pressure. The bonds and the prefactor are rev-vdW-DF2's, and the prefactor goes with the electronic barrier at 300 °C. The lists of fastest steps rank only scissions, chosen transfers and desorption, and not additions or most other reverse steps, which may be faster.", "cycle": {"simulation": "rev-vdW-DF2's at 175 °C", "outcome": "self-limited growth, off the film's composition", "its last cycle's balance for each Ni atom, to two figures, without traces but with side reactions, which an endless supply of gas can make huge": "3.9 [NiCl2]2(g) + 0.12 H2(g) → Ni(s) + 6.7 NiCl2(g) + 0.88 Cl2(g) + 0.25 HCl(g)", "doubt": "For its gases to leave at 175 °C, the model's crowding has to weaken their binding: NiCl2's by at least 3.9 eV and Cl2's by at least 4.4 eV. On a real face they may stay, or react in another way.", "route": "One closed route along that cycle's net flows, for one unit of Ni. Others run beside it, so its net reaction needn't be the balance. By rev-vdW-DF2's free energies, about 1e-5 Pa of each by-product would stop it, and the model lets none build up. On balance this route takes up no AlCl3 and H2.", "net": {"reaction": "1/2 [NiCl2]2(g) → Ni(s) + Cl2(g)", "electronic energy, and free energy at 200, 300 and 400 °C with each gas at 1 bar, in eV": {"rev-vdW-DF2": [0.83, 0.7, 0.68, 0.66], "r²SCAN+rVV10": [1.28, 1.25, 1.23], "optB88-vdW": [0.93, 0.8, 0.78, 0.75], "RPBE": [1.18, 1.05, 1.03, 1.01]}, "by_other_methods": {"about": "Enthalpy at 298 K, partly from measurement. The gases and the solid's free atoms are in each method, in Gaussians, with rev-vdW-DF2's vibrations. The atoms condense by their elements' measured enthalpies of sublimation (CRC Handbook, 2000), and a compound forms from its elements in rev-vdW-DF2. It has no spin–orbit coupling, whose lowering of a heavy atom would put deposition further downhill. No rate or simulation uses it. Against the tabulated enthalpies of 12 reductions of gaseous halides and oxides by H₂, the mean absolute error was 0.46 eV (20% of the mean size) in ωB97M-V, 0.55 (23%) in ωB97M(2) and 0.35 (15%) in CCSD(T). So ωB97M-V missed our pass mark (0.5 eV and 15%). On the 26 reactions by which the slabs' methods were checked, the mean absolute error was 0.72 eV (21% of the mean size) in ωB97M-V, 0.85 (25%) in ωB97M(2) and 0.32 (9.4%) in CCSD(T). On the 3 that burn ligands, the mean absolute error was 1.68 eV (2.7% of the mean size) in ωB97M-V, 1.68 (2.7%) in ωB97M(2) and 0.32 (2.1%) in CCSD(T) (on the 1 that gave a value). No scored case had Rh or Ir. The double hybrid ωB97M(2) can break down on Ni and Co complexes: it gives 4.0 eV for Ni(CO)4 → Ni + 4 CO, over twice CCSD(T)'s 1.9. No scored case had Co.", "enthalpy_at_25_°C_eV": {"ωB97M-V": 1.36, "ωB97M(2)": 1.63}}}, "doses": [{"dose": "NiCl2", "sum": "1/2 [NiCl2]2(g) + 2 Cl* → NiCl2* + Cl2(g)", "steps": [{"step": "[NiCl2]2(g) → 2 NiCl2*", "times": "1/2", "rev-vdW-DF2": [-9.94, 0.0, 3.5, 2.4, 1.1], "r²SCAN+rVV10": [0.0], "optB88-vdW": [-10.05, 0.0, 3.4, 2.2, 0.9], "RPBE": [-8.45, 0.0, 0.0, -1.1, -2.0]}, {"step": "2 Cl* → Cl2(g)", "note": "No minimum was found for Cl2*, whose pieces stand for it.", "rev-vdW-DF2": [5.87, 5.87, -46.6, -35.9, -28.3], "r²SCAN+rVV10": [6.28, 6.28, -51.1, -39.5, -31.5], "optB88-vdW": [5.97, 5.97, -47.7, -36.8, -29.1], "RPBE": [5.38, 5.38, -41.5, -31.6, -24.7], "log10_prefactor": 15.7}]}, {"dose": "H2", "sum": "NiCl2* → Ni(s) + 2 Cl*", "steps": [{"step": "NiCl2* → NiCl* + Cl*", "rev-vdW-DF2": [-0.26, 0.12, 11.2, 11.5, 11.6], "r²SCAN+rVV10": [-0.16, 0.2, 10.4, 10.8, 11.0], "optB88-vdW": [-0.26, 0.1, 11.4, 11.6, 11.7], "RPBE": [-0.29, 0.12, 11.3, 11.5, 11.6], "bonds_at_the_saddle": "Ni–Cl 2.96 Å", "log10_prefactor": 12.5}, {"step": "NiCl* → Ni* + Cl*", "rev-vdW-DF2": [0.13, 0.33, 9.1, 9.7, 10.1], "r²SCAN+rVV10": [0.29, 0.45, 7.8, 8.6, 9.2], "optB88-vdW": [0.11, 0.31, 9.3, 9.8, 10.3], "RPBE": [0.12, 0.35, 8.9, 9.5, 10.0], "bonds_at_the_saddle": "Ni–Cl 3.02 Å", "log10_prefactor": 12.6}, {"step": "Ni* → Ni(s)", "reaction_energy_eV": {"rev-vdW-DF2": 0.06, "r²SCAN+rVV10": -0.2, "optB88-vdW": 0.13, "RPBE": 0.2}}]}]}, "competing_reactions": {"fastest_steps_of_each_reactant_and_ligand": {"NiCl2*": [{"step": "NiCl2* → NiCl* + Cl*", "values": "as above"}, {"step": "AlCl2* + NiCl2* → AlCl3* + NiCl*", "note": "Its top isn't a converged saddle, but is held where a learned potential's was.", "rev-vdW-DF2": [-0.35, 0.5, 6.9, 7.9, 8.5], "r²SCAN+rVV10": [-0.36, 0.63, 5.5, 6.7, 7.5], "optB88-vdW": [-0.36, 0.5, 6.9, 7.8, 8.4], "RPBE": [-0.27, 0.93, 2.3, 4.0, 5.2], "log10_prefactor": 12.2}, {"step": "NiCl2* + Al* → AlCl* + NiCl*", "note": "Its top is the highest of several saddles.", "rev-vdW-DF2": [0.08, 0.78, 4.4, 5.8, 6.9], "r²SCAN+rVV10": [0.18, 0.93, 2.8, 4.5, 5.8], "optB88-vdW": [0.07, 0.77, 4.5, 5.9, 6.9], "RPBE": [-0.17, 0.84, 3.7, 5.3, 6.4], "bonds_at_the_saddle": "Ni–Cl 2.16 Å, Cl–Al 3.46 Å", "log10_prefactor": 12.7}, {"step": "NiCl2* → NiCl2(g)", "rev-vdW-DF2": [5.51, 5.51, -41.1, -31.1, -24.0], "r²SCAN+rVV10": [5.36, 5.36, -39.6, -29.8, -22.9], "optB88-vdW": [5.55, 5.55, -41.6, -31.4, -24.3], "RPBE": [4.56, 4.56, -31.0, -22.7, -16.9], "log10_prefactor": 17.4}], "AlCl3*": [{"step": "AlCl3* → AlCl2* + Cl*", "rev-vdW-DF2": [0.09, 0.48, 8.0, 8.9, 9.5], "r²SCAN+rVV10": [0.19, 0.53, 7.4, 8.4, 9.1], "optB88-vdW": [0.11, 0.49, 7.8, 8.7, 9.4], "RPBE": [-0.02, 0.45, 8.2, 9.1, 9.7], "bonds_at_the_saddle": "Al–Cl 3.31 Å", "log10_prefactor": 13.1}, {"step": "AlCl3* + NiCl2* → AlCl4* + NiCl*", "rev-vdW-DF2": [0.53, 1.09, 0.7, 4.1], "r²SCAN+rVV10": [0.61, 1.23, -0.8, 1.5, 3.1], "optB88-vdW": [0.56, 1.11, 0.5, 2.6, 4.0], "RPBE": [0.66, 1.33, -1.9, 0.6, 2.3], "bonds_at_the_saddle": "Ni–Cl 2.97 Å, Al–Cl 3.58 Å", "log10_prefactor": 12.3}, {"step": "AlCl3* → AlCl3(g)", "rev-vdW-DF2": [2.56, 2.56, -10.1, -5.6, -2.4], "r²SCAN+rVV10": [2.66, 2.66, -11.2, -6.4, -3.1], "optB88-vdW": [2.65, 2.65, -11.0, -6.3, -3.0], "RPBE": [1.81, 1.81, -2.1, 1.0, 3.2], "log10_prefactor": 17.0}], "H2*": [{"step": "H2* → H2(g)", "rev-vdW-DF2": [0.05, 0.05, 11.5, 11.4, 11.3], "r²SCAN+rVV10": [0.05, 0.05, 11.5, 11.4, 11.3], "optB88-vdW": [0.06, 0.06, 11.3, 11.3, 11.2], "RPBE": [-0.01, 0.0, 12.1, 11.9, 11.8], "log10_prefactor": 11.8}, {"step": "H2* → 2 H*", "rev-vdW-DF2": [-0.8, 0.24, 8.2, 8.4, 8.6], "r²SCAN+rVV10": [-0.92, 0.27, 7.9, 8.2, 8.4], "optB88-vdW": [-0.87, 0.26, 8.0, 8.3, 8.5], "RPBE": [-0.73, 0.32, 7.3, 7.7, 8.0], "bonds_at_the_saddle": "H–H 0.92 Å", "log10_prefactor": 10.6}, {"step": "H2* + Cl* → HCl* + H*", "rev-vdW-DF2": [1.42, 1.42, -4.8, -2.3, -0.6], "r²SCAN+rVV10": [1.46, 1.46, -5.1, -2.6, -0.8], "optB88-vdW": [1.46, 1.46, -5.2, -1.0], "RPBE": [1.41, 1.42, -5.1, -2.6, -0.9], "bonds_at_the_saddle": "H–H 1.30 Å, H–Cl 1.41 Å", "log10_prefactor": 10.2}]}, "the_precursor_alone": {"about": "One dose and purge of the precursor on the clean face at 400 °C, in rev-vdW-DF2's simulation.", "gases_given_off_less_taken_up_per_nm2": {"NiCl2(g)": -31, "Cl2(g)": 16, "AlCl3(g)": 5.8, "[NiCl2]2(g)": -0.11}, "left_on_each_nm2": {"Ni*": 12, "NiCl2*": 3.7, "AlCl3*": 1.8, "Cl*": 0.48}, "doubt": "For its gases to leave at 400 °C, the model's crowding has to weaken their binding: Cl2's by at least 3.7 eV. On a real face they may stay, or react in another way.", "one_of_its_routes": "NiCl2(g) → Ni(s) + Cl2(g)", "steps": [{"step": "NiCl2(g) → NiCl2*", "rev-vdW-DF2": [-5.51, 0.0, 3.4, 3.8, 3.8], "r²SCAN+rVV10": [-5.36, 0.0, 3.2, 3.8, 3.8], "optB88-vdW": [-5.55, 0.0, 3.5, 3.8, 3.8], "RPBE": [-4.56, 0.0, 3.9, 3.8, 3.8]}, {"step": "NiCl2* → NiCl* + Cl*", "values": "as above"}, {"step": "NiCl* → Ni* + Cl*", "values": "as above"}, {"step": "2 Cl* → Cl2(g)", "values": "as above"}, {"step": "Ni* → Ni(s)", "values": "as above"}]}, "by_thermodynamics": {"about": "Each reactant's most favourable overall reaction by itself or with the film, whatever its rate, among the calculated solids and this network's gases, by rev-vdW-DF2's free energy at 300 °C.", "NiCl2": {"reaction": "5/3 Ni2Al3(s) + NiCl2(g) → 13/3 NiAl(s) + 1/3 [AlCl3]2(g)", "electronic energy, and free energy at 200, 300 and 400 °C with each gas at 1 bar, in eV": {"rev-vdW-DF2": [-4.34, -3.83, -3.72, -3.62], "r²SCAN+rVV10": [-4.18, -3.67, -3.56, -3.46], "optB88-vdW": [-4.19, -3.68, -3.57, -3.47], "RPBE": [-3.74, -3.22, -3.12, -3.01]}, "agreement": "The functionals agree on the sign at 300 °C, where they differ by up to 0.60 eV, or 17% of its mean size."}, "AlCl3": {"reaction": "AlCl3(g) → 1/2 [AlCl3]2(g)", "electronic energy, and free energy at 200, 300 and 400 °C with each gas at 1 bar, in eV": {"rev-vdW-DF2": [-0.63, -0.22, -0.14, -0.06], "r²SCAN+rVV10": [-0.72, -0.3, -0.23, -0.15], "optB88-vdW": [-0.65, -0.24, -0.16, -0.08], "RPBE": [-0.46, -0.05, 0.03, 0.11]}, "agreement": "The functionals disagree on the sign at 300 °C, where they differ by up to 0.26 eV, or 186% of its mean size."}, "H2": "none"}, "decomposition_in_the_gas": {"method": "Single points in Gaussian bases in our DFT code, on PBE0-D3(BJ) structures, for the single steps that a search with the learned potential OrbMol-v2 found likeliest. Saddles have transition-state theory's rates, and bonds that break without one a ceiling, from rejoining at every collision. The rates are for 10 Pa of the vapour in 100 Pa of N2, and are forward ones alone, so less is lost where the products rejoin. Surfaces, chains and routes of several steps aren't counted, and can be far faster. Against 5 measured rates of silanes' and aluminium alkyls' eliminations at high pressure, the rates were off by a mean factor of 18.1 in ωB97M-V, 19.8 in PBE0-D3(BJ) and 86.0 in r²SCAN-D4. As free-energy barriers, in ωB97M-V, 8 differences between them of over 0.2 eV (0.68 on average) were 29% off, and 100% had the right sign. So ωB97M-V missed our pass mark (tenfold, with differences under 50% off and 85% right in sign). No transition metal's rate was checked, nor the slowing at low pressure. These rates aren't in the simulation.", "NiCl2": {"fastest_at_400_°C": "NiCl2 → NiCl + Cl", "doubts": ["These are the rates of the route through single NiCl2 alone, and neither the vapour's rate nor a ceiling on it: at 300 °C it's mostly oligomers, which may decompose far faster by themselves."], "log10 of the calculated channels' forward rate per second at 200, 300 and 400 °C": {"ωB97M-V": [-29.8, -21.9, -16.8], "PBE0-D3(BJ)": [-31.4, -23.2, -17.9], "r²SCAN-D4": [-35.1, -26.2, -20.6], "ωB97M(2)": [-28.6, -20.9, -16.0], "CCSD(T)": [-32.5, -24.1, -18.7]}, "notes_on_the_results": {"doubts": ["The splitting of Ni2Cl4 isn't counted as decomposition. In ωB97M-V, under 0.1% of the formula units in 10 Pa are single NiCl2 at 100 °C, and 96.7% at 400 °C. The total lacks their reactions with each other, and the oligomers' own channels."]}}, "AlCl3": {"fastest_at_400_°C": "AlCl3 → AlCl2 + Cl", "log10 of a ceiling on the calculated channels' forward rate per second at 200, 300 and 400 °C": {"ωB97M-V": [-40.4, -30.4, -24.0], "PBE0-D3(BJ)": [-38.6, -28.8, -22.6], "r²SCAN-D4": [-38.8, -29.1, -22.9], "ωB97M(2)": [-39.3, -29.6, -23.4], "CCSD(T)": [-39.3, -29.6, -23.4]}, "notes_on_the_results": {"doubts": ["The splitting of Al2Cl6 isn't counted as decomposition. In ωB97M-V, 0.134% of the formula units in 10 Pa are single AlCl3 at 100 °C, and 99.8% at 400 °C. The total lacks their reactions with each other, and the oligomers' own channels."]}}, "H2": {"fastest_at_400_°C": "H2 → 2 H", "log10 of a ceiling on the calculated channels' forward rate per second at 200, 300 and 400 °C": {"ωB97M-V": [-39.8, -31.6, -25.8], "PBE0-D3(BJ)": [-38.0, -30.1, -24.5], "r²SCAN-D4": [-39.4, -31.3, -25.6], "ωB97M(2)": [-39.8, -31.6, -25.8], "CCSD(T)": [-40.2, -31.9, -26.1]}}}}, "simulated_growth": {"about": "Simulated every 25 °C. Growth is the metal's atoms a nm² in the last cycle, and counts from 0.15. It's unlimited, as in chemical vapour deposition, if it's over 30 or if a dose of the precursor by itself still deposits over a quarter as much after 200 to 1,900 s of it, on the shared steps, which lack any traps or routes that this cycle's add. That deposit may then still be changing, by tenfold or more. What one reactant deposits otherwise is named at about that share, and etching is a net loss of the metal. Such rates assume an endless supply of gas. Self-limited growth needn't be saturated, since the cycle may clear the residues that stop a reactant by itself. A window is where growth is self-limited, the metal's share of the deposit is within 9 at.% of the film's, the precursor doesn't go on depositing with its residues, and no foreign solid is named. One is named only if it's favoured at the end of every dose (in unlimited growth, of the precursor's), among the elements and the incomplete set of compounds, nearly all binary, that were calculated. The face also has to hold over one atom a nm² of each of its foreign elements, even if only in whole ligands, so a solid may be favoured within a window too. Of several, the one that gains most for each of its atoms is named, though another may be more stable. All four functionals put every checked deposition from a halide, a carbonyl or RuO4 too far uphill, by about half of its enthalpy's mean size, so a lack of growth, or etching, may be false even where they agree.", "doubt": "For this halide the functionals may err downhill. rev-vdW-DF2's enthalpy of NiCl2(g) → Ni(s) + Cl2(g) at 25 °C is 0.29 eV, 63% under CCSD(T)'s 0.78 (which uses the metal's measured sublimation), and optB88-vdW's is near it. So their growth, above all by the precursor alone, may be false or begin too cold. Any metal from the precursor by itself grows at this compound face's rates, though it would soon cover the face, so such growth may be false. In rev-vdW-DF2 NiCl2's dose is over 10,000 times its vapour pressure at 50 to 275 °C, so it would probably just condense there. The model doesn't let it, so any growth there may be false.", "rev-vdW-DF2": {"outcomes": {"50 to 150 °C": "no growth of Ni2Al3", "175 °C": "self-limited growth, off the film's composition", "200 to 300 °C": "unlimited growth, off the film's composition, with solid NiCl2 favoured", "325 to 650 °C": "unlimited growth, off the film's composition"}, "°C": [100, 150, 200, 250, 300, 350, 400], "Ni in a cycle": [0, -0.0055, 0.32, 0.4, 1.1, 7.7, 16], "Al in a cycle": [0, -0.012, 0, 0, 0, 0, 0], "Ni from the precursor alone": [0, 0.0065, 0.22, 0.39, 0.94, 7.4, 15], "at_150_°C_where_the_cycles_give_no_growth": {"left_on_each_nm2": {"Ni*": 8.3, "NiCl2*": 4.8, "Cl*": 0.18}, "most_limiting_step": "None was found within a few cycles, but making 2 Cl* → Cl2(g) ten times faster both ways helps later. Over the last 20 of 200 more cycles the mean growth is 0.031 with that haste, and 0.00032 without. No other step was followed so long."}}, "r²SCAN+rVV10": {"outcomes": {"50 to 100 °C": "no growth of Ni2Al3", "125 to 275 °C": "no growth of Ni2Al3, with solid NiCl2 favoured", "300 to 425 °C": "no growth of Ni2Al3", "450 to 650 °C": "self-limited growth, off the film's composition"}, "°C": [100, 150, 200, 250, 300, 350, 400], "Ni in a cycle": [0, 0.011, 0, 0.0094, 0.022, 0.061, 0.11], "Al in a cycle": [0, -0.0082, 0, -0.0058, 0, 0, 0], "Ni from the precursor alone": [0, 0, -0.029, -0.013, 0.01, 0, 0], "still_changing_in_the_last_cycle": "175 to 250 °C", "earlier_cycles_that_did_grow_where_the_last_doesn't,_if_ten_or_more": {"175 °C": 12, "300 °C": 25, "325 °C": 14}, "at_400_°C_where_the_cycles_give_no_growth": {"left_on_each_nm2": {"Ni*": 8.3, "NiCl2*": 3.7, "AlCl4*": 2.6, "Cl*": 0.17}, "most_limiting_step": "Cl* + H* → HCl*, in the dose and purge of H2. Its barrier on the bare face is 2.39 eV. Made ten times faster both ways, it raises the growth a few cycles later from 0.11 to 0.28, the most of 5 tried that pile up no residue. Over the last 20 of 200 more cycles the mean growth is 0.28 with that haste, and 0.11 without."}}, "optB88-vdW": {"outcomes": {"50 to 125 °C": "no growth of Ni2Al3", "150 to 200 °C": "no growth of Ni2Al3, with solid NiCl2 favoured", "225 to 250 °C": "no growth of Ni2Al3", "275 to 300 °C": "unlimited growth, off the film's composition, with solid NiCl2 favoured", "325 to 650 °C": "unlimited growth, off the film's composition"}, "°C": [100, 150, 200, 250, 300, 350, 400], "Ni in a cycle": [0, 0, 0.055, 0.11, 0.41, 1.5, 2.6], "Al in a cycle": [0, -0.0055, 0, 0, 0, 0, 0], "Ni from the precursor alone": [0, -0.028, 0.057, 0.1, 0.33, 2.3], "still_changing_in_the_last_cycle": "150 °C", "at_250_°C_where_the_cycles_give_no_growth": {"left_on_each_nm2": {"Ni*": 12, "NiCl2*": 4.1, "Cl*": 0.61}, "most_limiting_step": "2 Cl* → Cl2(g), in the dose and purge of NiCl2. Its barrier on the bare face is 5.97 eV. Made ten times faster both ways, it raises the growth a few cycles later from 0.11 to 0.27, the most of 5 tried that pile up no residue. Over the last 20 of 200 more cycles the mean growth is 0.27 with that haste, and 0.11 without."}}, "RPBE": {"outcomes": {"50 to 425 °C": "no growth of Ni2Al3", "450 to 525 °C": "self-limited growth, off the film's composition", "550 to 575 °C": "etching", "600 to 650 °C": "etching; a dose converts or removes nearly all of the main solid within reach, so the amounts may depend on that assumed depth"}, "°C": [100, 150, 200, 250, 300, 350, 400], "Ni in a cycle": [0, 0, 0.0085, 0, 0, 0.011, 0.059], "Al in a cycle": [-0.0071, 0, -0.0055, 0, 0, 0, 0], "Ni from the precursor alone": [-0.011, 0, 0, 0, 0, 0, 0], "still_changing_in_the_last_cycle": "125 °C", "at_400_°C_where_the_cycles_give_no_growth": {"left_on_each_nm2": {"Ni*": 12, "NiCl2*": 3.5, "NiCl*": 0.16}, "most_limiting_step": "NiCl2* + H* → NiCl* + HCl*, in the dose and purge of H2. Its barrier on the bare face is 1.93 eV. Made ten times faster both ways, it raises the growth a few cycles later from 0.059 to 0.4, the most of 4 tried that pile up no residue. Over the last 20 of 200 more cycles the mean growth is 0.39 with that haste, and 0.058 without."}}, "rev-vdW-DF2, if every adsorbate crowds every other": {"50 °C": "no growth of Ni2Al3, with solid NiCl2 favoured", "75 to 175 °C": "no growth of Ni2Al3", "200 to 300 °C": "unlimited growth, off the film's composition, with solid NiCl2 favoured", "325 to 650 °C": "unlimited growth, off the film's composition"}, "rev-vdW-DF2, if a metal atom can join or leave the film with one halogen, as at a kink": {"50 to 100 °C": "no growth of Ni2Al3", "125 to 150 °C": "no growth of Ni2Al3, with solid NiCl2 favoured", "175 to 300 °C": "unlimited growth, off the film's composition, with solid NiCl2 favoured", "325 to 650 °C": "unlimited growth, off the film's composition"}}, "one_simulated_cycle": {"about": "Cycle 100 of rev-vdW-DF2's simulation at 175 °C, on each nm². Only the largest amounts are given.", "doses": [{"dose": "NiCl2", "gases_given_off_less_taken_up": {"NiCl2(g)": 0.94, "[NiCl2]2(g)": -0.61, "Cl2(g)": 0.14, "H2(g)": 0.0077}, "left_after_its_purge": {"Ni*": 12, "NiCl2*": 4.6, "Cl*": 0.54}, "change_in_solids": {}}, {"dose": "AlCl3", "gases_given_off_less_taken_up": {"NiCl2(g)": 0.087}, "left_after_its_purge": {"Ni*": 12, "NiCl2*": 4.4, "Cl*": 0.68}, "change_in_solids": {"Ni(s)": 0.072}}, {"dose": "H2", "gases_given_off_less_taken_up": {"HCl(g)": 0.038, "H2(g)": -0.03, "NiCl2(g)": 0.027}, "left_after_its_purge": {"Ni*": 12, "NiCl2*": 4.3, "Cl*": 0.79}, "change_in_solids": {"Ni(s)": 0.073}}]}, "simulated_window_up_to_400_°C": {"rev-vdW-DF2": "none", "r²SCAN+rVV10": "none", "optB88-vdW": "none", "RPBE": "none", "agreement": "No functional has one.", "rev-vdW-DF2, if every adsorbate crowds every other": "none", "rev-vdW-DF2, if a metal atom can join or leave the film with one halogen, as at a kink": "none", "self-limited growth, without the window's other conditions": {"rev-vdW-DF2": "175 °C", "r²SCAN+rVV10": "none", "optB88-vdW": "none", "RPBE": "none"}}}